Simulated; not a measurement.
{"formula": "CaLa5Ir4", "space_group": "C2/m", "property": "optical response and colour of a metal", "method": {"name": "r²SCAN", "program": "dft", "known_error": "In our tests on 21 metals, its reflectance near 633 nm missed the measured one by 4 percentage points in the median, but by 19 to 28 in copper, TiN and AuAl₂, and in an earlier test by 38 in VN."}, "notes": ["The spectrum is that of independent particles, without local fields or spin–orbit coupling. The free electrons' damping isn't calculated, but taken as 0.1 eV. The transitions between bands are smeared by 0.1 eV, and their lifetimes, which would smooth peaks and dips, are left out.", "A reflectance is a flat surface's at normal incidence, and the colour is that of its mirror reflection in daylight. They and ε are means over polarisations. The film is free-standing and has that mean ε, and the sunlight is AM1.5G. The sphere is far smaller than the wavelength, and a value for a range is a mean over photon energy.", "r²SCAN misplaces the f levels of La, so the transitions from or to them are unreliable.", "The lowest plasmon is taken as the first energy at which ε₁ rises through zero with an ε₂ under 2, or under 5 if that zero is sharp. The strongest peak of energy loss can lie far higher. Over 8 eV ε₁ often grazes zero, so the plasmon can be many eV wide, and another zero could have counted. Its energy hasn't been tested against measurement."], "values": {"unscreened_plasma_energy_of_free_electrons_eV": 2.68, "least_unscreened_plasma_energy_over_polarisations_eV": 2.31, "polarisation_of_plasmon_and_onset": "in the direction in which the crystal conducts best", "lowest_plasmon_eV": 11.26, "interband_onset_eV": null, "reflectance_percent": {"450 nm": 49, "550 nm": 48, "633 nm": 46, "650 nm": 46}, "permittivity_at_633_nm": {"ε1": 7.1, "ε2": 17}, "interband_ε2": {"0.5 eV": 57, "0.75 eV": 43, "1 eV": 28, "1.25 eV": 19, "1.5 eV": 14, "2 eV": 17, "3 eV": 15, "5 eV": 9.4}, "colour_CIELAB": {"L*": 75, "a*": -1, "b*": -1, "C*": 1}, "sunlight_absorbed_by_an_opaque_piece_percent": 48, "daylight_through_a_10_nm_film_percent": 25, "width_of_hyperbolic_range_eV": 0.0, "absorption_of_a_small_sphere_in_water_um2_per_um3": {"400 to 700 nm": 13, "700 to 1350 nm": 6.8}, "mean_interband_ε2_from_800_to_2500_nm": 30}, "structure": {"cell": {"a": 14.818, "b": 5.084, "c": 7.133, "beta": 95.66}, "sites": [["Ca", "2a", 0, 0, 0], ["La", "2c", 0, 0, 0.5], ["La", "4i", 0.3321, 0, 0.467], ["La", "4i", 0.3408, 0, 0.9711], ["Ir", "4i", 0.1709, 0, 0.7537], ["Ir", "4i", 0.4871, 0, 0.7314]], "relaxed_in": "r²SCAN", "starting_structure": "a calculated one from the Alexandria database"}, "ground_state": {"method": "r²SCAN", "program": "dft", "energy_above_hull_meV_per_atom": 36, "magnetic_order": "none"}, "notes_on_the_results": {"notes": ["The free electrons' plasma energy is 2.68 eV (3.1 along b, 2.5 nearly perpendicular to the ab plane and 2.3 at 9° from a). The plasmon is given for light polarised in the direction in which the crystal conducts best. That polarisation's ε₁ first rises through zero at 1.08 eV, but with an ε₂ of 21 that is too damped to count as a plasmon. The lowest zero that is sharp, or has little loss, is the plasmon at 11.26 eV.", "Up to 8 eV, the mean ε₂ of the transitions between bands has a local peak of 18 at 2.2 eV. For light polarised in the direction in which the crystal conducts best, the ε₂ of the transitions between bands is already over 1 at 0.3 eV, the lowest energy that is looked at, so no onset is given. A clear window, in which it stays under 1 just above the plasmon, is looked for only where the plasmon lies under 5 eV.", "At 633 nm, by axis, ε is 4.2 + 13i along c, 7.5 + 23i perpendicular to the bc plane and 9.6 + 15i along b. Depending on the polarisation, the reflectance runs from 41 to 53%, a contrast of 11 points by the unrounded values.", "The absorption of a small sphere of it in water has no strong, clear peak between 0.5 and 5 eV, but rises to 56 μm² per μm³ by 5 eV. The sphere's plasmon needs ε₁ near −3.5 and a small ε₂.", "From 0.3 eV, the lowest energy that is looked at, to 0.84 eV, ε₁ is negative for one polarisation and positive for another, and that is the widest of several such stretches. But to count as hyperbolic it has to be larger in size than ε₂ in both, and no such range is 0.05 eV wide. Within that stretch it comes nearest at 0.52 eV, where ε is −26 + 52i along b and 11 + 74i at 29° from c."]}, "run_times": {"this_property": ["r²SCAN single point with independent-particle optics (10 atoms, 240 k-points, 120-point k-mesh for the optics, 227 bands, k·p interpolation between the k-points): 73 s on 16 vCPUs (AMD EPYC)."]}}